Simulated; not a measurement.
{"material": "amorphous In₇₇Sn₁₇Ga₆ oxide", "nominal_atomic_percent": {"Ga": 2.32, "In": 29.79, "O": 61.32, "Sn": 6.58}, "how_its_cells_were_made": "The learned potential PET-MAD-S 1.6 cooled 6 melts of about 101 atoms (starting temperature 3100 to 3600 K) at 73 to 210 K/ps, with its pressure corrected to DFT's, to 45% of their starting temperature, and then to 300 K in a few ps. VASP, in r²SCAN+rVV10 without spin, then relaxed each glass's atoms and volume at 0 K. Springs kept the hot anions from pairing. So fast a quench leaves more disorder than a real glass has, and the composition may really crystallise or unmix.", "cell": "Number 4 of 6. One cell's values scatter about the glass's.", "atoms_in_the_cell": {"Ga": 2, "In": 30, "O": 62, "Sn": 7}, "structure": {"method": "A learned potential's quench, last relaxed in r²SCAN+rVV10 by our DFT code.", "cubic_cell_side_angstrom": 11.001, "positions_angstrom": {"Ga": [[2.56, 1.6, 7.92], [8.95, 4.14, 1.53]], "In": [[7.89, 4.28, 5.65], [5.08, 2.34, 6.28], [9.02, 6.84, 8.35], [4.22, 3.21, 10.15], [3.77, 0.35, 2.08], [10.34, 7.07, 2.08], [0.51, 10.01, 2.94], [6.42, 2.63, 2.21], [2.61, 4.37, 6.66], [1.11, 4.72, 0.13], [7.45, 3.8, 8.95], [10.66, 7.97, 5.2], [9.18, 1.47, 10.48], [10.59, 3.98, 7.77], [1.33, 6.99, 8.12], [2.71, 10.17, 5.64], [0.27, 2.21, 2.21], [10.64, 10.01, 7.94], [2.03, 8.33, 0.46], [5.88, 10.61, 4.67], [9.34, 9.09, 10.66], [5.56, 8.36, 2.0], [6.74, 9.09, 8.1], [3.37, 9.73, 8.91], [1.31, 0.66, 10.68], [0.17, 1.52, 5.57], [6.16, 0.29, 10.71], [4.38, 6.3, 9.64], [8.05, 1.11, 7.49], [7.6, 7.74, 4.74]], "O": [[4.36, 2.1, 3.14], [6.48, 6.86, 3.18], [5.74, 4.63, 9.78], [0.53, 5.29, 9.1], [5.54, 7.16, 0.27], [6.34, 0.64, 6.34], [6.99, 9.33, 3.41], [7.79, 7.94, 9.64], [6.92, 3.07, 7.03], [4.03, 3.93, 5.13], [10.57, 8.09, 9.1], [9.89, 6.27, 4.08], [3.99, 10.27, 3.96], [3.44, 1.0, 6.37], [0.03, 2.35, 0.1], [6.36, 5.96, 5.75], [3.06, 4.9, 10.4], [3.6, 8.93, 6.97], [4.01, 6.88, 4.66], [0.83, 8.55, 6.78], [3.9, 3.14, 7.87], [1.21, 2.67, 7.14], [0.95, 10.72, 4.85], [5.14, 1.96, 0.59], [2.8, 1.75, 9.75], [9.94, 3.64, 3.02], [1.78, 5.17, 3.9], [10.49, 10.83, 9.99], [1.95, 3.37, 1.6], [0.07, 8.91, 1.1], [1.46, 6.52, 1.41], [8.9, 7.89, 6.38], [10.09, 0.59, 2.85], [6.16, 8.78, 5.99], [5.6, 7.3, 8.26], [5.38, 10.3, 1.34], [8.18, 10.65, 0.64], [6.65, 3.8, 4.03], [2.78, 10.18, 10.89], [4.05, 5.15, 2.59], [9.83, 0.42, 6.59], [5.35, 10.27, 9.11], [7.06, 0.95, 3.36], [8.47, 5.35, 9.88], [9.31, 2.6, 8.63], [10.24, 5.28, 0.93], [7.19, 1.64, 9.51], [8.8, 5.11, 7.31], [7.25, 4.85, 1.5], [1.21, 2.74, 4.21], [8.54, 7.66, 1.15], [9.58, 9.03, 3.57], [8.3, 2.46, 1.11], [3.48, 8.22, 2.03], [3.28, 6.15, 7.46], [1.19, 8.08, 3.73], [2.71, 7.76, 9.57], [1.68, 0.5, 1.91], [0.69, 5.32, 6.33], [8.41, 10.24, 8.45], [9.84, 3.3, 5.67], [1.69, 10.87, 8.17]], "Sn": [[2.97, 3.53, 3.3], [8.37, 10.61, 2.67], [2.64, 6.78, 3.1], [5.42, 5.4, 4.03], [10.96, 4.57, 4.5], [7.34, 6.36, 0.15], [4.72, 7.32, 6.49]]}}, "density": {"method": "The volume that VASP's r²SCAN+rVV10 gave after the learned potential's quench.", "known_error": "It was 4% from the measured density (root mean square) in 45 oxide glasses and dense films.", "g_per_cm3": 6.74}, "thermal_conductivity": {"method": "Calculated by the harmonic theory of Allen and Feldman, in r²SCAN+rVV10 without spin, by our plane-wave PAW DFT code. That relaxed the cell's atoms again at its volume, to 0.003 eV/Å, and found its force constants by perturbation theory, at 500 eV and Γ. They were interpolated to 4×4×4 wavevectors, with the long-ranged forces of the Born charges. A mode's diffusivity sums its couplings to the others by the heat flux, and we gave that sum's delta function a Gaussian's standard deviation of 1 meV, which is four spacings of the lower half of the modes. The modes have Bose–Einstein statistics, and the structure is frozen at every temperature. Anharmonicity, the long free paths of sound waves, any electrons' heat and a film's interfaces are left out.", "known_error": "It usually reads low, and it failed its check on films. For about 55 bulk oxide glasses at room temperature, it gave a median 0.8 of the measured value, and 0.65 to 1.1 for eight in ten. About a quarter of those were measured as diffusivities, which we multiplied by our own heat capacities. For 19 oxide and nitride films the median was 0.8 too, but that range was 0.5 to 1.6, and it predicted the changes between one laboratory's films no better than assuming none. In–Zn and In–Ga–Zn oxides read 0.45 to 0.75, and no oxide of Hf or Zr could be checked. Other temperatures are nearly unchecked, and the cold values can be much lower still, as Si₃N₄'s was at 100 K.", "cautions": ["Some of these results are doubtful; see the notes after them."], "at_300_k_w_per_m_k": 0.809, "along_x_y_and_z_at_300_k_w_per_m_k": [0.832, 0.816, 0.78], "by_temperature_w_per_m_k": {"100 K": 0.467, "150 K": 0.604, "200 K": 0.699, "250 K": 0.764, "300 K": 0.809, "400 K": 0.864, "500 K": 0.893, "600 K": 0.911}, "notes_on_the_results": {"cautions": ["In this cell, some interpolated modes away from Γ are imaginary, and are left out."]}}, "dielectric_response": {"method": "Perturbation theory in r²SCAN+rVV10 by our DFT code, on a shifted 2×2×2 mesh, with the ions' part from the harmonic modes at Γ. One soft mode can dominate that part in a cell.", "known_error": "These weren't themselves checked against measurements. In 356 oxide cells both constants were a median 2% above those of a method in VASP, whose static constant erred by about 25% against measured oxides. That one was 1.6 to 1.8 times too high for five of nine films with much La or Zr, and only 0.4 to 0.6 of the four highest measured constants, those of Nb₂O₅, SrTa₂O₆, LaLuO₃ and a bismuth borate.", "electronic_dielectric_constant": 4.43, "static_dielectric_constant": 19.9, "mean_born_charges_e": {"Ga": 2.8, "In": 3.28, "O": -2.13, "Sn": 3.99}}, "notes_on_the_results": {"remarks": ["2 of the 6 melts showed Bragg peaks at first, and ended amorphous only when cooled again, faster."]}, "run_times": ["r²SCAN+rVV10 relaxation, perturbation theory with a field and Allen–Feldman sums in our DFT code (101 atoms): 595 s on 16 vCPUs (AMD EPYC)."]}